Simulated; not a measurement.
{"material": "amorphous Hf₄₉Si₂₆La₂₅ oxide", "nominal_atomic_percent": {"Hf": 17.04, "La": 8.7, "O": 65.22, "Si": 9.04}, "how_its_cells_were_made": "The learned potential PET-MAD-S 1.6 cooled 6 melts of about 100 atoms (starting temperature 4400 to 4500 K) at 96 to 99 K/ps, with its pressure corrected to DFT's, to 45% of their starting temperature, and then to 300 K in a few ps. VASP, in r²SCAN+rVV10 without spin, then relaxed each glass's atoms and volume at 0 K. Springs kept the hot anions from pairing. So fast a quench leaves more disorder than a real glass has, and the composition may really crystallise or unmix.", "cell": "Number 2 of 6. One cell's values scatter about the glass's.", "atoms_in_the_cell": {"Hf": 17, "La": 10, "O": 67, "Si": 9}, "structure": {"method": "A learned potential's quench, last relaxed in r²SCAN+rVV10 by our DFT code.", "cubic_cell_side_angstrom": 11.307, "positions_angstrom": {"Hf": [[10.02, 5.99, 9.19], [4.72, 10.34, 2.4], [2.37, 0.6, 4.13], [9.48, 0.98, 8.82], [3.01, 8.85, 8.71], [6.19, 4.71, 10.9], [0.92, 6.26, 6.6], [6.05, 6.99, 3.03], [5.46, 2.29, 2.21], [7.72, 3.78, 7.94], [10.24, 3.1, 10.85], [9.91, 5.97, 1.5], [5.17, 7.92, 11.18], [1.36, 0.24, 9.36], [6.6, 6.92, 8.21], [8.74, 1.48, 5.75], [3.15, 7.98, 4.13]], "La": [[11.26, 3.22, 3.65], [3.65, 4.43, 4.99], [9.85, 9.15, 7.47], [0.89, 2.98, 7.34], [8.55, 5.84, 5.4], [5.02, 1.45, 8.73], [1.55, 9.42, 0.86], [6.92, 9.72, 5.42], [8.79, 0.82, 1.87], [2.88, 5.54, 9.3]], "O": [[5.99, 2.95, 0.49], [8.85, 10.78, 6.17], [6.17, 0.41, 2.08], [7.78, 1.75, 7.92], [7.73, 8.09, 7.06], [0.51, 8.58, 6.25], [4.12, 9.42, 0.8], [6.5, 8.7, 9.78], [2.17, 7.28, 7.92], [0.38, 5.42, 2.55], [3.64, 1.11, 2.01], [0.0, 4.63, 5.7], [0.03, 1.93, 9.66], [9.48, 3.9, 8.92], [6.75, 5.11, 3.34], [8.0, 4.82, 0.94], [6.71, 5.41, 6.95], [6.15, 3.6, 9.17], [4.05, 4.19, 10.88], [2.05, 2.49, 4.83], [3.34, 7.66, 10.37], [0.19, 7.3, 0.97], [4.49, 6.45, 4.12], [5.23, 2.78, 4.19], [6.28, 10.73, 7.67], [2.75, 10.05, 3.08], [8.31, 10.01, 3.04], [7.92, 5.83, 9.33], [3.0, 9.14, 5.72], [4.45, 10.33, 9.41], [1.13, 11.03, 5.33], [10.25, 1.83, 7.02], [1.68, 9.61, 9.94], [10.78, 10.31, 11.3], [2.01, 2.95, 0.79], [7.41, 7.55, 4.33], [10.4, 5.18, 11.06], [10.15, 6.64, 7.24], [7.51, 2.72, 2.62], [4.82, 2.15, 6.61], [3.91, 3.94, 2.28], [2.21, 5.48, 0.66], [8.86, 1.72, 10.68], [8.29, 3.55, 5.98], [2.03, 6.52, 4.96], [2.34, 7.46, 2.33], [1.16, 1.11, 2.54], [5.33, 6.24, 9.71], [8.85, 10.43, 9.38], [5.6, 6.31, 1.0], [2.14, 10.4, 7.65], [4.37, 0.34, 4.59], [9.26, 4.8, 3.14], [10.35, 2.73, 1.45], [11.05, 11.05, 8.33], [0.54, 5.22, 8.65], [2.55, 4.75, 7.01], [2.62, 1.63, 8.65], [9.67, 1.58, 4.01], [6.42, 8.67, 1.67], [8.75, 7.51, 1.91], [5.0, 8.36, 7.81], [9.85, 8.06, 9.9], [8.4, 9.67, 0.45], [6.82, 0.9, 5.18], [1.96, 0.43, 0.07], [5.06, 8.87, 3.75]], "Si": [[1.61, 9.77, 6.23], [2.17, 1.41, 1.3], [1.34, 6.39, 1.69], [7.83, 4.27, 2.5], [8.03, 8.97, 1.86], [5.71, 9.63, 8.65], [5.34, 1.53, 5.23], [9.55, 9.56, 10.59], [3.14, 4.14, 0.9]]}}, "density": {"method": "The volume that VASP's r²SCAN+rVV10 gave after the learned potential's quench.", "known_error": "It was 4% from the measured density (root mean square) in 45 oxide glasses and dense films.", "g_per_cm3": 6.6}, "thermal_conductivity": {"method": "Calculated by the harmonic theory of Allen and Feldman, in r²SCAN+rVV10 without spin, by our plane-wave PAW DFT code. That relaxed the cell's atoms again at its volume, to 0.003 eV/Å, and found its force constants by perturbation theory, at 500 eV and Γ. They were interpolated to 4×4×4 wavevectors, with the long-ranged forces of the Born charges. A mode's diffusivity sums its couplings to the others by the heat flux, and we gave that sum's delta function a Gaussian's standard deviation of 1.1 meV, which is four spacings of the lower half of the modes. The modes have Bose–Einstein statistics, and the structure is frozen at every temperature. Anharmonicity, the long free paths of sound waves, any electrons' heat and a film's interfaces are left out.", "known_error": "It usually reads low, and it failed its check on films. For about 55 bulk oxide glasses at room temperature, it gave a median 0.8 of the measured value, and 0.65 to 1.1 for eight in ten. About a quarter of those were measured as diffusivities, which we multiplied by our own heat capacities. For 19 oxide and nitride films the median was 0.8 too, but that range was 0.5 to 1.6, and it predicted the changes between one laboratory's films no better than assuming none. In–Zn and In–Ga–Zn oxides read 0.45 to 0.75, and no oxide of Hf or Zr could be checked. Other temperatures are nearly unchecked, and the cold values can be much lower still, as Si₃N₄'s was at 100 K.", "at_300_k_w_per_m_k": 0.648, "along_x_y_and_z_at_300_k_w_per_m_k": [0.589, 0.74, 0.615], "by_temperature_w_per_m_k": {"100 K": 0.349, "150 K": 0.463, "200 K": 0.546, "250 K": 0.605, "300 K": 0.648, "400 K": 0.702, "500 K": 0.732, "600 K": 0.751}}, "dielectric_response": {"method": "Perturbation theory in r²SCAN+rVV10 by our DFT code, on a shifted 2×2×2 mesh, with the ions' part from the harmonic modes at Γ. One soft mode can dominate that part in a cell.", "known_error": "These weren't themselves checked against measurements. In 356 oxide cells both constants were a median 2% above those of a method in VASP, whose static constant erred by about 25% against measured oxides. That one was 1.6 to 1.8 times too high for five of nine films with much La or Zr, and only 0.4 to 0.6 of the four highest measured constants, those of Nb₂O₅, SrTa₂O₆, LaLuO₃ and a bismuth borate.", "electronic_dielectric_constant": 3.66, "static_dielectric_constant": 16.8, "mean_born_charges_e": {"Hf": 4.67, "La": 4.17, "O": -2.25, "Si": 3.28}}, "run_times": ["r²SCAN+rVV10 relaxation, perturbation theory with a field and Allen–Feldman sums in our DFT code (103 atoms): 821 s on 16 vCPUs (AMD EPYC)."]}